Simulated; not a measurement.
{"film": "amorphous In–Ga–Zn oxide (In:Ga:Zn = 2:2:1)", "defect": "one added H", "method": "Plane-wave PAW DFT in VASP 6.6.1, with the potentials In_d, Ga_d_GW, Zn, O and H, at 450 eV, in a periodic amorphous cell of about 72 metal atoms, made self-consistent at the one k-point (¼, ¼, ¼). Each run begins with a rough one in PBEsol, which in a charged cell gives a BRMIX warning, as it starts from neutral atoms. Every run is a single point at a structure that r²SCAN relaxed in our DFT code, in a cell that a learned potential had quenched. A defect's structure is a minimum from a search about one site. It needn't be the lowest there, nor its charge the stable one. The cell has one defect for about 100 O, and a uniform background cancels any charge. Its O are matched to the perfect film's by the least movement, which also names any vacant site, and a distance from the defect is from the nearest of that site and its H. r²SCAN and LAK are meta-GGAs, and HSE06 is a screened hybrid. A shift is a core electron's binding energy, as XPS sees it, less its element's mean in the perfect cell. An initial-state shift has no hole, and is that of the depth of r²SCAN's 1s level, for the metals too. A shift with the hole comes from the cost in total energy of taking an electron from one atom's O 1s, In 3d, Ga 2p or Zn 2p shell and out of the cell, while the valence electrons relax, without spin, and the atoms and the other core electrons are held. That cost less the 1s level's depth is set against its mean over eight O, or two atoms of that metal, drawn at random from the perfect cell, and the difference is added to the initial-state shift. A defect's cell is aligned with the perfect one on the levels of the half of the atoms that lie furthest from the defect. The atoms described are any hydroxyl's O, the nearest metal to any H on metal and, where electrons are trapped, the nearby metal or pair of metals whose spheres gain most s electrons in r²SCAN. Beside an H, those must also match the metals that hold the electrons in our DFT code. If that leaves no O or no metal, the most changed one is added, which is that within 4 Å whose 1s level the defect moves most, up or down. In, Ga and Zn count as bonded to O within 2.65, 2.35 and 2.5 Å, and to H within 2.45, 2.2 and 2.25, and H to O within 1.3.", "film's_making": "The film is modelled by 8 cubic, periodic and stoichiometric cells of 168 atoms, with no surface and no hydrogen of their own. A learned potential cooled each from a melt, at 10 K/ps from 1,900 to 700 K, at no pressure. r²SCAN relaxed the cells to zero pressure, though a cube keeps a shear stress of about 1 GPa, and aged them: it put a vacancy (neutral, and +2) or a proton at each O, or a hydride beside each metal atom, relaxed, undid that and relaxed again, and kept any form that was over 0.04 eV lower with no O–O or metal–metal bond. A wider search can still find lower ones. A sputtered or ALD film isn't made so, and its structure may differ.", "known_errors": "An initial-state shift can have the wrong sign beside a defect: in our first 450 or so defects, r²SCAN's hole added 0.4 to 1.0 eV at a hydroxyl, and took 0.3 to 1.0 eV from a metal with trapped electrons, 0.2 ± 0.1 from a hydride's metal and 0.1 ± 0.2 from an O beside a vacancy. Beside a charged defect that was alone, with no free carriers, the shifts would be roughly 0.2 eV higher for each positive charge and lower for each negative one, which can be 100% of them, and that isn't added. The few drawn atoms leave the zero of the shifts with a hole unsure by about 0.04 eV, or 8% of a shift of 0.5 eV. In five defects' cells, a cutoff of 600 eV or four k-points moved r²SCAN's shifts by at most 0.01 eV, or 2% of their mean size. Between gases, such shifts were within about 5% of those of PySCF with all electrons, though each metal had only two or three gases. No larger cell was tried, and no second code has repeated a film.", "lab_check": "Against hydroxyls' measured O 1s shifts in eight crystalline hydroxides and oxyhydroxides, r²SCAN's were 14% (0.16 eV) off on average, mostly too small, which passes our bar of 25%. LAK's and HSE06's were 12% off. In amorphous InGaZnO₄, ZnGa₂O₄ and ZnAl₂O₄, seven separations of O 1s from a metal's line, less the same in that metal's own oxide, were 92% (0.23 eV) off in r²SCAN, which misses that bar, though the sources themselves scatter by 0.1 to 0.3 eV. The shifts of metal–metal bonds in GaSe and InSe had the right sign and were 33% too small, but are too few for a test. No shift at a vacancy or a hydride was checked.", "series": "XPS shifts: added H atoms in amorphous In–Ga–Zn oxide (In:Ga:Zn = 2:2:1)", "cell": {"name": "cell 3, site 80", "atoms_with_no_defect": "In28 Ga28 Zn14 O98", "side_Å": 12.84, "film's_density_g/cm³": 5.88}, "charge": "−1", "hydrogen_is": "H on metal", "atoms_within_4_Å_of_the_defect_or_described_below,_by_their_numbers_in_this_cell,_xyz_in_Å": "H 168: 0.00 0.00 0.00; Ga 28: 0.94 -0.69 1.19; Zn 61: -1.46 0.72 0.43; O 162: 2.36 -0.48 -0.16; O 100: -0.10 2.48 0.88; O 105: -0.17 0.00 2.64; O 80: 0.41 -2.50 0.92; O 161: -2.04 0.87 -1.54; O 152: -2.59 -0.90 0.76; O 81: -1.49 -1.82 -1.77; In 21: -0.75 -0.15 -2.91; Ga 52: -0.79 -2.89 -0.51; In 13: 0.55 2.96 -1.02; O 114: 1.38 -0.63 -2.94; O 82: 0.34 1.85 -2.87; O 147: 2.46 -0.88 2.33; O 123: 2.46 2.24 -1.39; Ga 36: 3.46 1.02 -0.38; O 143: -3.05 1.90 0.82; Zn 60: 2.93 -1.42 -1.83; In 9: -3.40 -0.96 -1.19; Zn 66: 1.62 2.77 1.93; Ga 30: 2.18 1.12 -2.91", "about_this_form": ["This form came from a search for H on metal, which usually isn't the lowest at this charge: in r²SCAN a hydroxyl beside a metal–metal bond is often lower.", "The film doesn't go back once this defect is undone, so its changes include a lasting rearrangement."], "atoms": [{"line": "O 1s of atom 100", "is": "the most changed O within 4 Å", "neighbours_(and_how_many_O_each_metal_has)": "Zn at 2.04 Å (4 O), In at 2.06 Å (5 O), In at 2.25 Å (5 O), Zn at 2.27 Å (4 O)", "from_the_defect_Å": 2.63, "in_the_perfect_film": "Zn at 1.97 Å (4 O), In at 2.06 Å (6 O), In at 2.15 Å (5 O)", "moved_from_there_Å": 0.37, "initial-state_shift_in_r²SCAN_eV": -0.08, "of_which_the_change_from_the_perfect_film_eV": 0.59, "shift_with_the_hole_eV": {"r²SCAN": -0.29, "LAK": -0.31, "HSE06": -0.29}}, {"line": "Ga 2p of atom 28", "is": "the nearest metal to an H on metal", "neighbours": "O at 1.90, 1.91, 1.95 and 1.97 Å; H at 1.67 Å; nearest metal Zn at 2.88 Å", "from_the_defect_Å": 1.67, "in_the_perfect_film": "O at 1.90, 1.90, 1.96, 2.00 and 2.02 Å; nearest metal Zn at 2.76 Å", "moved_from_there_Å": 0.32, "initial-state_shift_in_r²SCAN_eV": 0.05, "of_which_the_change_from_the_perfect_film_eV": 0.03, "shift_with_the_hole_eV": {"r²SCAN": -0.17, "LAK": -0.16, "HSE06": -0.17}}], "other_atoms_within_4_Å": {"columns": "the atom (and its neighbours), its distance from the defect in Å, its initial-state shift in r²SCAN, and the change in that from the perfect film, in eV", "rows": ["Zn 61 (4 O and 1 H, was 4 O) 1.68 0.13 0.10", "O 162 (InGa2Zn) 2.42 -0.45 -0.04", "O 105 (InGa2, was InGa2Zn) 2.64 -0.20 -0.49", "O 80 (In2Ga2, was InGa2) 2.69 0.12 0.15", "O 161 (In2GaZn) 2.70 -0.37 -0.07", "O 152 (InGaZn) 2.85 -0.42 -0.27", "O 81 (In2Ga) 2.95 -0.16 -0.28", "In 21 (6 O) 3.01 0.01 0.07", "Ga 52 (4 O) 3.04 -0.24 -0.04", "In 13 (5 O, was 6 O) 3.18 0.10 0.39", "O 114 (InGa2Zn) 3.31 0.22 0.00", "O 82 (In2GaZn) 3.43 0.10 0.13", "O 147 (InGa2) 3.50 -0.21 0.16", "O 123 (InGa2) 3.61 -0.09 0.18", "Ga 36 (5 O) 3.63 -0.15 0.06", "O 143 (In3Zn) 3.68 0.01 -0.24", "Zn 60 (5 O) 3.73 -0.26 0.02", "In 9 (6 O) 3.73 0.20 -0.31", "Zn 66 (4 O) 3.75 -0.11 0.25", "Ga 30 (5 O) 3.80 0.25 0.05"]}, "initial-state_shifts_in_r²SCAN_of_the_cell's_98_O": {"mean_change_from_the_perfect_film_of_the_12_within_4_Å_eV": -0.02, "greatest_eV": {"here": 1.03, "at_the_same_sites_in_the_perfect_film": 0.97}, "number_over_+0.8_eV": {"here": 1, "at_the_same_sites_in_the_perfect_film": 1}}, "rough_addition_to_the_shifts_beside_the_defect_if_it_were_alone,_with_no_background_or_free_carriers,_as_a_point_charge_in_the_film's_calculated_static_permittivity_eV": -0.21, "mean_seconds_for_one_hole_on_16_vCPUs,_with_the_last_two_starting_from_r²SCAN's_orbitals": {"the start in PBEsol": 251, "r²SCAN": 462, "LAK": 542, "HSE06": 3079}, "run_times": ["r²SCAN ground state, with core levels and field gradients, in VASP, 2 runs (168 to 169 atoms): 672 to 775 s each on 16 vCPUs (AMD EPYC).", "single points with a core hole in r²SCAN, then LAK, then HSE06, in VASP, 2 runs (169 atoms): 3,823 to 4,848 s each on 16 vCPUs (AMD EPYC).", "LAK ground state, with core levels and field gradients, in VASP (169 atoms): 791 s on 16 vCPUs (AMD EPYC).", "HSE06 ground state, with core levels and field gradients, in VASP (169 atoms): 4,101 s on 16 vCPUs (AMD EPYC)."]}